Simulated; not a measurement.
{"film": "amorphous In–Ga–Zn oxide (In:Ga:Zn = 2:1:3)", "defect": "one added H", "method": "Plane-wave PAW DFT in VASP 6.6.1, with the potentials In_d, Ga_d_GW, Zn, O and H, at 450 eV, in a periodic amorphous cell of about 72 metal atoms, made self-consistent at the one k-point (¼, ¼, ¼). Each run begins with a rough one in PBEsol, which in a charged cell gives a BRMIX warning, as it starts from neutral atoms. Every run is a single point at a structure that r²SCAN relaxed in our DFT code, in a cell that a learned potential had quenched. A defect's structure is a minimum from a search about one site. It needn't be the lowest there, nor its charge the stable one. The cell has one defect for about 100 O, and a uniform background cancels any charge. Its O are matched to the perfect film's by the least movement, which also names any vacant site, and a distance from the defect is from the nearest of that site and its H. r²SCAN and LAK are meta-GGAs, and HSE06 is a screened hybrid. A quadrupole coupling, as NMR sees it, is C_Q = eQV_zz/h, where V_zz is the largest principal value in size of the electric field gradient at the nucleus, with the atoms at rest and no spin. η is that tensor's asymmetry, from 0 to 1, and near 1 the sign of C_Q means little. Q is 2.85783 for ²H, −25.58 for ¹⁷O, 772 for ¹¹⁵In, 107 for ⁷¹Ga and 122 for ⁶⁷Zn, in mb (Pyykkö, Mol. Phys. 116, 1328, 2018), the last good to 8%. The cores are frozen, so their polarisation is left out. The atoms described are any H, any hydroxyl's O, the nearest metal to any H on metal and, where electrons are trapped, the nearby metal or pair of metals whose spheres gain most s electrons in r²SCAN. Beside an H, those must also match the metals that hold the electrons in our DFT code. If that leaves no O or no metal, the most changed one is added, which is that within 4 Å whose 1s level the defect moves most, up or down. In, Ga and Zn count as bonded to O within 2.65, 2.35 and 2.5 Å, and to H within 2.45, 2.2 and 2.25, and H to O within 1.3.", "film's_making": "The film is modelled by 7 cubic, periodic and stoichiometric cells of 162 atoms, with no surface and no hydrogen of their own. A learned potential cooled each from a melt, at 10 K/ps from 1,900 to 700 K, at no pressure. 3 more of this film's cells were dropped for beginning to crystallise. r²SCAN relaxed the cells to zero pressure, though a cube keeps a shear stress of about 1 GPa, and aged them: it put a vacancy (neutral, and +2) or a proton at each O, or a hydride beside each metal atom, relaxed, undid that and relaxed again, and kept any form that was over 0.04 eV lower with no O–O or metal–metal bond. A wider search can still find lower ones. A sputtered or ALD film isn't made so, and its structure may differ.", "known_errors": "Against PySCF's r²SCAN with all electrons in 11 small molecules, the gradients at In, Ga and Zn were on average 10 to 12% too small with the usual potentials, and 2 to 4% with semicore ones, which free the next s and p shells. With either they were about 4% too small at O, and 3% too large at H. In four cells of amorphous InGaZnO₄, semicore potentials raised In's by 10%, Ga's by 9% and Zn's by 4%. No value here is corrected for that. In five defects' cells with the usual potentials, a cutoff of 600 eV or four k-points moved an element's in r²SCAN by under 1% on average. No larger cell was tried, and no second code has repeated a film.", "lab_check": "Against seven measured couplings of Zn, Ga and O in crystalline oxides and hydroxides, r²SCAN's median miss was 20%, which misses our bar of 15%, LAK's 20% and HSE06's 18%. r²SCAN's were 20 to 26% too small at three Ga, 43% at the one Zn, and up to 17% too large at three O. With semicore potentials, which we tried afterwards, its median miss was 18%. We found none at In or H, or in a film.", "series": "Quadrupole couplings: added H atoms in amorphous In–Ga–Zn oxide (In:Ga:Zn = 2:1:3)", "cell": {"name": "cell 6, site 136", "atoms_with_no_defect": "In24 Ga12 Zn36 O90", "side_Å": 12.56, "film's_density_g/cm³": 6.06}, "charge": "−1", "hydrogen_is": "H on metal", "atoms_within_4_Å_of_the_defect_or_described_below,_by_their_numbers_in_this_cell,_xyz_in_Å": "H 162: 0.00 0.00 0.00; Zn 45: -0.91 0.69 -1.22; Ga 30: 1.14 -1.27 0.61; O 144: 2.23 0.33 0.74; O 96: 1.08 -2.01 -1.09; O 77: -0.30 -2.05 1.46; O 122: -2.47 0.72 -0.01; In 9: -2.09 -0.95 1.32; O 90: -0.75 -0.80 -2.59; O 99: -0.04 2.36 1.76; Ga 33: 1.71 1.93 1.49; Zn 48: 1.30 -0.56 -2.63; O 156: -0.68 2.61 -1.40; In 1: -0.90 -2.75 -1.66; O 126: -2.63 -1.96 -0.77; O 136: 2.11 1.26 -2.35; O 124: 0.68 0.32 3.44; Zn 51: -0.40 3.61 0.29; O 101: 2.58 -2.21 1.42; Zn 49: -2.75 2.37 0.91; O 91: -2.09 0.24 3.13; Ga 26: -0.85 1.61 3.33; O 155: 2.45 2.92 0.07; Zn 64: 0.97 2.88 -2.35; Zn 68: -3.69 -0.39 -1.34; In 14: 3.65 1.34 -0.84", "about_this_form": ["This form came from a search for H on metal, which usually isn't the lowest at this charge: in r²SCAN a hydroxyl beside a metal–metal bond is often lower."], "nuclei": [{"nucleus": "²H of atom 162", "is": "an H on metal", "neighbours_(and_how_many_O_each_metal_has)": "Zn at 1.67 Å (3 O), Ga at 1.81 Å (4 O); nearest O at 2.37 and 2.53 Å", "C_Q_MHz": {"r²SCAN": 0.07, "LAK": 0.072, "HSE06": 0.074}, "η": {"r²SCAN": 0.05, "LAK": 0.05, "HSE06": 0.05}}, {"nucleus": "¹⁷O of atom 101", "is": "the most changed O within 4 Å", "neighbours_(and_how_many_O_each_metal_has)": "Ga at 1.90 Å (4 O), Zn at 1.91 Å (4 O), In at 2.08 Å (5 O)", "from_the_defect_Å": 3.68, "in_the_perfect_film": "Ga at 1.84 Å (4 O), Zn at 1.94 Å (4 O), In at 2.09 Å (5 O)", "moved_from_there_Å": 0.19, "in_the_perfect_film_in_r²SCAN": {"C_Q_MHz": 4.31, "η": 0.08}, "C_Q_MHz": {"r²SCAN": 4.34, "LAK": 3.98, "HSE06": 4.59}, "η": {"r²SCAN": 0.1, "LAK": 0.1, "HSE06": 0.11}}, {"nucleus": "⁶⁷Zn of atom 45", "is": "the nearest metal to an H on metal", "neighbours": "O at 1.94, 1.97 and 2.03 Å; H at 1.67 Å; nearest metal Zn at 2.91 Å", "from_the_defect_Å": 1.67, "in_the_perfect_film": "O at 1.92, 1.98, 2.04 and 2.32 Å; nearest metal Zn at 2.83 Å", "moved_from_there_Å": 0.85, "in_the_perfect_film_in_r²SCAN": {"C_Q_MHz": 33.4, "η": 0.65}, "C_Q_MHz": {"r²SCAN": 14.1, "LAK": 14.2, "HSE06": 14.3}, "η": {"r²SCAN": 0.79, "LAK": 0.8, "HSE06": 0.84}}], "other_atoms_within_4_Å": {"columns": "the atom (and its neighbours), its distance from the defect in Å, C_Q in MHz in the perfect film in r²SCAN, the same here in r²SCAN, LAK and HSE06, and η here in r²SCAN", "rows": ["Ga 30 (4 O and 1 H, was 4 O) 1.81 17.1 10.0 10.1 10.4 0.91", "O 144 (In2Ga2) 2.37 -3.51 -2.77 -2.67 2.86 1.00", "O 96 (InGaZn2) 2.53 -2.44 -2.35 -2.23 -2.43 0.64", "O 77 (InGa2) 2.53 5.00 4.45 4.16 4.63 0.15", "O 122 (InZn3) 2.57 3.86 3.09 3.02 3.19 0.81", "In 9 (6 O) 2.65 -214 -219 -219 -229 0.22", "O 90 (In2Zn2) 2.81 -2.94 -3.17 -3.10 -3.17 0.57", "O 99 (Ga2Zn) 2.94 5.30 5.55 5.20 5.75 0.44", "Ga 33 (4 O) 2.98 14.5 13.9 14.0 14.3 0.76", "Zn 48 (5 O) 2.98 11.4 11.7 12.0 12.1 0.24", "O 156 (Zn4) 3.04 2.56 -1.76 -1.71 -1.79 0.77", "In 1 (5 O) 3.34 224 221 217 230 0.72", "O 126 (In3Zn) 3.37 2.30 -2.09 -1.96 -2.18 0.96", "O 136 (InZn3) 3.40 2.28 2.12 2.01 2.19 0.15", "O 124 (Ga2Zn) 3.52 4.02 3.95 3.74 4.07 0.86", "Zn 51 (4 O) 3.65 11.7 12.3 12.6 12.4 0.81", "Zn 49 (4 O) 3.74 26.6 21.3 21.6 21.7 0.80", "O 91 (In2Ga) 3.77 4.94 4.96 4.69 5.17 0.05", "Ga 26 (5 O) 3.79 -7.9 11.1 11.4 11.6 0.78", "O 155 (InGa2) 3.81 4.81 4.59 4.32 4.81 0.20", "Zn 64 (4 O) 3.84 15.0 14.0 14.3 14.3 0.11", "Zn 68 (4 O) 3.95 29.1 28.4 29.0 28.6 0.42", "In 14 (6 O) 3.97 162 136 135 143 0.91"]}, "run_times": ["r²SCAN ground state, with core levels and field gradients, in VASP, 2 runs (162 to 163 atoms): 612 to 807 s each on 16 vCPUs (AMD EPYC, Intel Xeon).", "LAK ground state, with core levels and field gradients, in VASP (163 atoms): 837 s on 16 vCPUs (AMD EPYC).", "HSE06 ground state, with core levels and field gradients, in VASP (163 atoms): 2,382 s on 16 vCPUs (AMD EPYC)."]}